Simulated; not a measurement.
{"formula": "ZnVP2O7", "space_group": "P-1", "property": "orbital make-up of the electronic states", "method": {"name": "r²SCAN+U (U = 1 eV on V), with Löwdin's projections of the states", "program": "our DFT code", "known_error": "In our tests on eleven compounds of Cr to Ni, VASP's U, which acts on other orbitals than our DFT code's, gave the d states 1 to 9 points more of the valence edge, in one made the lowest empty state another band's, and moved the d states' centre up by up to 0.4 eV and the anion's p down by up to 0.6 in the five where those were compared, while another choice of orbitals often changes a share by 10 to 60% of itself."}, "notes": ["Our DFT code projects the states on free atoms' orbitals, made orthogonal by Löwdin's method, and our own script averages over energy, so counts and shares are approximate.", "A shell's centre is the mean energy of the middle 80% of its filled states, over all its element's atoms, and its marks are the means around their 10% and 90% points. Its count includes its share of the bonds, so a formally empty shell has one too.", "What a shell has below the lowest energy that is counted, as in the 2s bands of N, O and F, is left out, so its count can be short.", "In our tests against measurement (in arXiv:1505.05245 and arXiv:2007.11150), r²SCAN put the d states of Zn and Cd 1.6 to 3.2 eV too high.", "Energies are from the valence-band top, and states are counted down to −12 eV, or −17 for Zn 3d. A shell may have gaps between its marks, so its centre is a mean and needn't be a level. Weight in a distant band can pull a mark far out, and the centre too.", "The U lowers the filled states of the shell that it acts on and raises the empty ones, so these figures depend on its size.", "The shares of the highest filled and the lowest empty state are means over any states that are degenerate with them. Those within 0.3 eV can differ, since a flatter band nearby can outweigh that state.", "The remaining notes are on the crystal's structure and ground state.", "In our tests on oxides, the gap in r²SCAN with a U missed measured ones by 0.5 eV on average, and was about as often too wide as too narrow.", "r²SCAN+U can choose the wrong magnetic order, or give one to a crystal that really has none."], "caution": "Some of these results are doubtful; see the notes after them.", "values": {"filled_shells": {"Zn 3d": {"electrons_per_atom": 10.0, "centre_eV": -6.9, "lower_mark_eV": -8.3, "upper_mark_eV": -5.0}, "V 3d": {"electrons_per_atom": 3.4, "centre_eV": -0.72, "lower_mark_eV": -6.1, "upper_mark_eV": 0.0}, "P 3p": {"electrons_per_atom": 1.0, "centre_eV": -8.04, "lower_mark_eV": -9.8, "upper_mark_eV": -5.1}, "O 2p": {"electrons_per_atom": 4.9, "centre_eV": -5.88, "lower_mark_eV": -9.2, "upper_mark_eV": -3.5}}, "shares_within_0.3_eV_of_the_valence_band_top_percent": {"V 3d": 91, "O 2p": 7, "P 3p": 1, "the rest": 2}, "shares_within_0.3_eV_of_the_conduction_band_bottom_percent": {"O 2p": 5, "P 3p": 3, "V 3d": 2, "the rest": 90}, "shares_of_the_highest_filled_state_percent": {"V 3d": 90, "O 2p": 8, "P 3p": 1, "the rest": 1}, "shares_of_the_lowest_empty_state_percent": {"O 2p": 3, "P 3p": 3, "V 3d": 2, "the rest": 92}}, "structure": {"cell": {"a": 5.581, "b": 6.454, "c": 7.316, "alpha": 81.7, "beta": 87.41, "gamma": 71.12}, "sites": [["Zn", "2i", 0.2471, 0.152, 0.207], ["V", "2i", 0.3372, 0.6629, 0.6507], ["P", "2i", 0.1823, 0.684, 0.0935], ["P", "2i", 0.2327, 0.1977, 0.6208], ["O", "2i", 0.0543, 0.2078, 0.4655], ["O", "2i", 0.0813, 0.2798, 0.7982], ["O", "2i", 0.1014, 0.6936, 0.8941], ["O", "2i", 0.2894, 0.8625, 0.1209], ["O", "2i", 0.3456, 0.449, 0.1685], ["O", "2i", 0.3895, 0.3507, 0.5706], ["O", "2i", 0.3998, 0.9604, 0.6831]], "relaxed_in": "r²SCAN+U (U = 1 eV on V)", "starting_structure": "a calculated one from the Alexandria database"}, "ground_state": {"method": "r²SCAN+U", "program": "our DFT code", "energy_above_hull_meV_per_atom": 20, "magnetic_order": "antiferromagnetic"}, "notes_on_the_results": {"notes": ["The rest of the states lies in shells that aren't named, such as most elements' outer s, or in no orbital, as between the atoms. At the conduction-band bottom it is so large that the named shells are a poor description. Most metals' empty p shells aren't projected on, so their neighbours' counts and shares take in part of that weight.", "The remaining notes are on the crystal's structure and ground state.", "Another structure of this formula, one from the Materials Project in space group P2_1/c, lies 6 meV per atom below the crystal."]}, "run_times": {"this_property": ["Our DFT code, r²SCAN+U single point with density of states (22 atoms, 80 k-points, 792-point k-mesh for the density of states, spin-polarised): 6.9 min on 16 vCPUs (Intel Xeon)."]}}